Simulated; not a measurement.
{"material": "amorphous SiO₂/largely crystalline HfO₂ with an oxide layer of 75% Dy and 25% Ge", "family": "dipole layers between amorphous silica and largely crystalline hafnia", "design": {"dopant": "Ge", "codopant": "Dy", "share": 75}, "added_cations_1e14_per_cm2": {"Dy": 5.44, "Ge": 1.81}, "method": "Learned potentials made this structure. NEP89 quenched the two films, and PET-MAD relaxed them, and then, with every mass set to 25 u, melted the middle of the stack at 5000 K, held it at 3200 K for 4.5 ps, cooled it to 1400 K in 9 ps and then to 100 K, and relaxed it. r²SCAN in our DFT code at 500 eV (PAW, Γ point, dipole correction) then relaxed it for up to 12 steps, towards 0.12 eV/Å. Atoms tagged 0 stayed where the potentials put them, and those tagged 2 moved as one body. The undoped stacks' and crystalline oxides' values were calculated beforehand in our DFT code, with the same PAW files. A threshold shift is the vacuum step of a blank, which is the same stack with a layer of HfO₂, less this stack's. The learned potential is poor for open 4f shells, so it melted Y in place of Dy, and only the DFT relaxation tells the two apart. There Dy is trivalent, with its 4f electrons held in the core, so their levels are left out of the gap.", "check_against_measurements": "This method missed its check: for six elements, differences between mean shifts were 0.32 V off, where 0.25 was allowed and predicting no change gives 0.44. That supports a large change's direction, and not its size. The other quantities are unchecked. Measured with Dy alone, in other stacks: about −0.25 V from a 1 nm cap, of which an unknown share reached the interface (Van Elshocht et al., Journal of Vacuum Science and Technology B 27, 209, 2009). No measured shift was compared for Ge.", "limits": "There is no silicon channel, gate metal or fixed charge, and the layer was put at the interface by hand. The potentials have no explicit long-range electrostatics. PET-MAD's energies favour large dipoles more than r²SCAN's do, so it probably exaggerates differences between layers. The slab's free faces can set its gap. The melt's height is fixed by an assumed volume for each oxide, which the added thickness mostly repeats.", "note": "This is one small glass. Its step scatters from glass to glass by 0.6 to 1.2 V, depending on the layer, so only the mean of many is a prediction. A state's shares are as our DFT code divides it among the atoms, and another division would give other shares.", "caution": "Some of these results are doubtful; see the notes after them.", "zero_of_the_shifts": "The blank only adds HfO₂ to HfO₂, which should shift nothing, yet its vacuum step lies 0.26 ± 0.05 V from that of the stack with no layer, for an unknown cause. So the zero of these shifts is unsure by about that much, and those from the blank were mostly more negative than the measured ones.", "threshold_shift_of_all_cells_V": {"mean": -0.312, "standard_error": 0.073, "cells": 125, "mean_from_the_stack_with_no_layer": -0.043}, "r2SCAN": {"vacuum_step_hafnia_less_silica_eV": -2.332, "slab_gap_eV": 4.331, "highest_filled_state_shares": {"O": 0.96, "Si": 0.0, "Hf": 0.04, "Dy": 0.0, "Ge": 0.0}, "lowest_empty_state_shares": {"O": 0.41, "Si": 0.0, "Hf": 0.58, "Dy": 0.01, "Ge": 0.0}, "threshold_shift_V": 0.508, "largest_force_left_eV_per_angstrom": 0.459, "dopants": {"Dy": {"effective_coordination_number": 4.74, "oxygen_bond_angstrom": 2.228, "share_of_its_oxygens_on_Si": 0.77, "share_of_its_oxygens_on_Hf": 0.36}, "Ge": {"effective_coordination_number": 3.94, "oxygen_bond_angstrom": 1.753, "share_of_its_oxygens_on_Si": 0.57, "share_of_its_oxygens_on_Hf": 0.29}}, "Si_O_Si_bridges": 36, "oxygens_on_one_Si": 25, "O_O_bonds": 0}, "structure_from_the_learned_potentials": {"cell_angstrom": [10.5, 10.5, 29.0], "elements": "O Si O O O O O O Si Si O O O Si O O O Si O O Si O O O Si Si O Si Si Si Si O O O O O O Si Si O Si O Si O O O O O Si Si O O O Si O O O Si O O Si O Si O O Si Si O O O O O Hf O O O Hf O O O O O O O O O Hf O Hf O O O O O O O Hf O O O O O Hf O Hf O O O Hf O Hf Hf Hf O O O Hf O Hf Hf O O O Hf Hf O Hf O Hf O O Hf O O O Hf O Hf Hf Hf O Hf O O O O O O O O O Dy Dy O O Dy O O Ge O Dy Ge O Dy Dy", "tags": "110000110001111101010001101100011000100010010101110001001001010101101000212111222211222212122122111221111212222212121111211221222122111112122111111111111111111111111", "positions_angstrom": [[0.261, 8.01, 12.456], [0.708, 1.246, 9.153], [7.84, 9.416, 5.566], [8.157, 5.403, 7.356], [1.144, 0.239, 5.813], [3.814, 4.537, 5.554], [6.329, 8.983, 10.337], [6.607, 0.94, 9.644], [5.002, 1.686, 6.089], [2.759, 5.348, 6.516], [5.724, 2.92, 5.343], [4.166, 3.677, 12.519], [4.191, 10.259, 9.437], [3.12, 10.48, 10.63], [8.338, 7.328, 11.994], [6.012, 8.244, 13.478], [7.448, 3.324, 8.864], [9.401, 8.54, 11.651], [1.737, 1.59, 7.935], [9.416, 4.83, 9.737], [8.158, 5.497, 5.728], [0.932, 2.723, 5.615], [3.029, 6.828, 5.935], [8.071, 5.01, 13.813], [0.317, 7.152, 16.671], [9.995, 9.21, 8.619], [9.772, 8.617, 10.088], [3.813, 4.103, 16.285], [6.322, 9.556, 6.132], [4.019, 7.942, 6.55], [8.679, 4.283, 8.406], [5.356, 5.882, 9.899], [2.711, 6.727, 13.01], [1.177, 5.092, 6.415], [6.14, 9.698, 7.75], [0.122, 8.522, 5.57], [2.441, 4.444, 15.48], [4.744, 5.787, 8.413], [5.435, 4.437, 5.797], [9.903, 0.354, 8.668], [9.091, 3.726, 13.521], [5.652, 0.36, 5.472], [0.051, 3.935, 6.193], [6.166, 2.139, 12.16], [9.838, 3.474, 7.588], [4.996, 2.972, 9.984], [8.956, 8.503, 7.606], [8.21, 2.493, 14.112], [10.286, 3.879, 10.758], [6.15, 2.362, 8.999], [4.578, 7.365, 7.987], [5.369, 8.294, 5.719], [9.338, 4.465, 5.239], [6.107, 8.66, 15.039], [8.583, 6.984, 5.328], [2.973, 9.179, 6.46], [0.205, 2.521, 9.976], [1.333, 9.26, 6.417], [5.412, 1.902, 7.634], [1.619, 0.351, 10.169], [9.041, 8.372, 5.984], [4.271, 7.636, 18.24], [1.845, 1.586, 6.316], [4.827, 9.185, 15.925], [5.596, 4.886, 7.36], [4.714, 2.487, 11.515], [5.817, 10.056, 9.278], [3.397, 1.702, 5.906], [3.693, 1.207, 11.555], [3.217, 5.222, 8.099], [0.969, 8.95, 7.974], [6.674, 5.241, 5.099], [6.462, 7.72, 23.475], [6.544, 1.203, 17.8], [10.418, 5.981, 23.848], [1.109, 5.695, 17.488], [0.397, 4.162, 16.267], [1.417, 3.036, 19.152], [2.36, 9.477, 23.896], [5.165, 9.469, 23.845], [2.679, 4.222, 22.072], [10.459, 4.233, 21.885], [6.572, 9.554, 19.689], [9.34, 2.552, 20.221], [2.361, 5.972, 23.889], [7.935, 0.723, 22.084], [6.461, 0.72, 23.472], [7.607, 9.474, 23.901], [10.466, 4.295, 19.715], [10.466, 0.724, 21.888], [5.079, 4.73, 15.479], [10.411, 2.485, 23.839], [2.684, 0.722, 22.08], [6.963, 7.401, 15.714], [5.216, 7.714, 21.887], [7.937, 7.727, 22.091], [5.38, 0.677, 16.297], [1.91, 7.861, 16.618], [4.127, 2.526, 20.011], [5.208, 4.219, 21.879], [2.355, 2.476, 23.89], [4.151, 0.466, 18.099], [2.327, 1.815, 17.873], [9.212, 5.946, 20.246], [2.682, 6.223, 18.814], [10.467, 7.738, 21.896], [9.869, 7.616, 17.886], [7.931, 4.228, 22.078], [3.799, 5.971, 22.362], [7.602, 2.474, 23.89], [9.049, 5.977, 22.375], [1.211, 4.226, 23.468], [10.362, 7.553, 19.804], [5.214, 0.716, 21.884], [4.008, 9.481, 20.182], [5.164, 5.965, 23.84], [5.53, 7.936, 19.883], [1.612, 0.245, 19.026], [2.97, 9.283, 18.232], [7.982, 2.548, 18.465], [5.16, 2.472, 23.837], [9.55, 9.406, 20.235], [9.217, 1.007, 18.163], [1.217, 7.727, 23.478], [1.212, 0.726, 23.473], [4.007, 5.791, 20.264], [3.8, 9.473, 22.367], [7.607, 5.97, 23.899], [9.044, 2.477, 22.365], [6.679, 2.475, 20.057], [10.417, 9.485, 23.859], [3.795, 2.473, 22.361], [1.024, 2.345, 16.549], [6.543, 4.004, 17.988], [6.376, 6.235, 19.294], [5.478, 0.756, 19.7], [1.24, 5.81, 20.109], [6.457, 4.221, 23.467], [10.297, 0.68, 19.709], [9.053, 9.477, 22.379], [2.685, 7.725, 22.083], [5.368, 4.114, 19.719], [3.905, 2.523, 16.662], [9.474, 3.942, 17.849], [3.946, 4.87, 17.773], [2.181, 9.444, 13.94], [8.847, 9.854, 12.387], [1.789, 8.042, 19.26], [5.637, 1.747, 14.719], [2.985, 9.042, 11.409], [6.991, 10.05, 15.173], [8.716, 7.147, 14.244], [7.361, 0.641, 13.277], [0.051, 3.919, 14.22], [10.092, 6.094, 15.62], [6.132, 7.289, 11.406], [1.04, 4.582, 11.424], [2.225, 10.417, 16.565], [2.018, 8.247, 12.637], [10.378, 8.52, 15.487], [6.067, 5.981, 17.178], [1.488, 9.257, 15.501], [9.238, 3.443, 11.938], [2.228, 4.671, 13.138], [6.131, 3.604, 13.88]]}, "structure_after_r2SCAN": {"cell_angstrom": [10.5, 10.5, 29.0], "elements": "O Si O O O O O O Si Si O O O Si O O O Si O O Si O O O Si Si O Si Si Si Si O O O O O O Si Si O Si O Si O O O O O Si Si O O O Si O O O Si O O Si O Si O O Si Si O O O O O Hf O O O Hf O O O O O O O O O Hf O Hf O O O O O O O Hf O O O O O Hf O Hf O O O Hf O Hf Hf Hf O O O Hf O Hf Hf O O O Hf Hf O Hf O Hf O O Hf O O O Hf O Hf Hf Hf O Hf O O O O O O O O O Dy Dy O O Dy O O Ge O Dy Ge O Dy Dy", "tags": "110000110001111101010001101100011000100010010101110001001001010101101000212111222211222212122122111221111212222212121111211221222122111112122111111111111111111111111", "positions_angstrom": [[0.357, 7.774, 12.314], [0.723, 1.222, 9.148], [7.84, 9.416, 5.566], [8.157, 5.403, 7.356], [1.144, 0.239, 5.813], [3.814, 4.537, 5.554], [6.338, 8.963, 10.376], [6.661, 0.904, 9.617], [5.002, 1.686, 6.089], [2.759, 5.348, 6.516], [5.724, 2.92, 5.343], [4.259, 3.561, 12.514], [4.219, 10.242, 9.43], [3.118, 10.408, 10.6], [8.408, 7.116, 11.917], [6.071, 7.761, 13.478], [7.448, 3.324, 8.864], [9.468, 8.346, 11.634], [1.737, 1.59, 7.935], [9.432, 4.822, 9.731], [8.158, 5.497, 5.728], [0.932, 2.723, 5.615], [3.029, 6.828, 5.935], [8.112, 4.777, 13.834], [0.325, 6.861, 16.494], [9.995, 9.21, 8.619], [9.755, 8.599, 10.076], [3.809, 3.611, 16.205], [6.322, 9.556, 6.132], [4.019, 7.942, 6.55], [8.679, 4.283, 8.406], [5.353, 5.822, 9.891], [2.792, 6.613, 12.987], [1.177, 5.092, 6.415], [6.14, 9.698, 7.75], [0.122, 8.522, 5.57], [2.505, 4.03, 15.335], [4.744, 5.787, 8.413], [5.435, 4.437, 5.797], [9.903, 0.354, 8.668], [9.133, 3.512, 13.469], [5.652, 0.36, 5.472], [0.051, 3.935, 6.193], [6.153, 1.901, 12.151], [9.838, 3.474, 7.588], [5.028, 2.898, 10.002], [8.956, 8.503, 7.606], [8.268, 2.253, 14.014], [10.304, 3.856, 10.736], [6.178, 2.324, 8.99], [4.578, 7.365, 7.987], [5.369, 8.294, 5.719], [9.338, 4.465, 5.239], [6.071, 8.3, 15.006], [8.583, 6.984, 5.328], [2.973, 9.179, 6.46], [0.247, 2.505, 9.968], [1.333, 9.26, 6.417], [5.412, 1.902, 7.634], [1.619, 0.284, 10.141], [9.041, 8.372, 5.984], [4.261, 7.15, 18.079], [1.845, 1.586, 6.316], [4.754, 8.84, 15.816], [5.596, 4.886, 7.36], [4.735, 2.349, 11.5], [5.842, 10.028, 9.289], [3.397, 1.702, 5.906], [3.652, 1.131, 11.553], [3.217, 5.222, 8.099], [0.969, 8.95, 7.974], [6.674, 5.241, 5.099], [6.353, 7.243, 23.369], [6.542, 0.707, 17.722], [10.309, 5.504, 23.742], [1.192, 5.424, 17.225], [0.452, 3.856, 16.17], [1.092, 2.128, 19.555], [2.251, 9.0, 23.79], [5.056, 8.992, 23.739], [2.57, 3.745, 21.966], [10.35, 3.756, 21.779], [6.532, 9.036, 19.597], [9.084, 2.11, 20.137], [2.252, 5.495, 23.784], [7.825, 0.246, 21.978], [6.351, 0.244, 23.366], [7.497, 8.997, 23.795], [10.357, 3.778, 19.663], [10.356, 0.247, 21.782], [5.085, 4.333, 15.487], [10.302, 2.008, 23.733], [2.575, 0.245, 21.974], [6.942, 7.1, 15.758], [5.106, 7.237, 21.781], [7.828, 7.25, 21.985], [5.333, 0.351, 16.196], [1.89, 7.627, 16.441], [3.944, 2.07, 19.747], [5.099, 3.742, 21.773], [2.245, 2.0, 23.784], [4.163, -0.027, 18.035], [2.51, 1.432, 18.184], [9.162, 5.495, 20.15], [2.655, 5.784, 18.677], [10.358, 7.261, 21.79], [9.872, 7.204, 17.748], [7.822, 3.751, 21.972], [3.69, 5.494, 22.256], [7.493, 1.997, 23.784], [8.94, 5.5, 22.269], [1.102, 3.749, 23.362], [10.319, 7.132, 19.668], [5.105, 0.239, 21.778], [3.962, 8.977, 20.081], [5.055, 5.488, 23.734], [5.428, 7.45, 19.795], [1.644, -0.281, 18.927], [2.911, 8.84, 18.024], [7.939, 2.093, 18.356], [5.05, 1.995, 23.731], [9.578, 8.982, 20.116], [9.273, 0.642, 18.035], [1.108, 7.25, 23.372], [1.102, 0.249, 23.367], [3.922, 5.358, 20.178], [3.691, 8.996, 22.261], [7.498, 5.493, 23.793], [8.935, 2.001, 22.259], [6.512, 2.019, 19.932], [10.307, 9.008, 23.753], [3.686, 1.996, 22.255], [1.298, 2.308, 16.919], [6.541, 3.585, 17.882], [6.254, 5.696, 19.261], [5.478, 0.226, 19.603], [1.177, 5.25, 19.872], [6.348, 3.744, 23.361], [10.349, 0.351, 19.603], [8.944, 9.0, 22.273], [2.576, 7.248, 21.977], [5.327, 3.699, 19.57], [3.964, 2.044, 16.605], [9.493, 3.537, 17.774], [3.88, 4.334, 17.733], [2.107, 9.308, 13.846], [8.899, 9.568, 12.509], [1.764, 7.567, 19.11], [5.79, 1.509, 14.729], [3.024, 8.957, 11.356], [6.927, 9.7, 15.05], [8.653, 6.945, 14.185], [7.384, 0.419, 13.252], [0.102, 3.566, 14.164], [10.129, 5.823, 15.424], [6.232, 7.162, 11.328], [1.046, 4.556, 11.431], [2.199, 10.17, 16.481], [2.072, 8.102, 12.55], [10.331, 8.266, 15.397], [6.018, 5.603, 17.092], [1.413, 9.072, 15.396], [9.234, 3.379, 11.874], [2.329, 4.546, 13.072], [6.196, 3.385, 13.832]]}, "notes_on_the_results": {"known_limit": "Where our DFT code holds a lanthanide's 4f shell in the core, it uses pslibrary's PAW files with an added f projector. That projector was set by agreement with VASP, so a repeat in VASP isn't wholly independent. "}, "run_times": ["melt and quench of 2 cells with the learned potential PET-MAD, 64 runs (165 atoms): 2,456 to 5,057 s each on 4 vCPUs (AMD EPYC, Intel Xeon).", "r²SCAN relaxation in our DFT code, 128 runs (165 atoms): 150 to 1,393 s each on 16 vCPUs (AMD EPYC, Intel Xeon).", "HSE06 single point in our DFT code, 3 runs (165 atoms): 461 to 1,679 s each on 16 vCPUs (AMD EPYC, Intel Xeon)."]}